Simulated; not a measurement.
{"formula": "Sr2MnPd3Sb4", "space_group": "P-4m2", "property": "magnetic ground state among collinear orders", "method": {"name": "r²SCAN", "program": "dft", "known_error": "On metals of V to Ni other than oxides and halides in our tests, it told rightly whether a magnet has a net moment or is an antiferromagnet in 82 of 96, made strong magnets' net moments 14% too large on average, and gave moments to 13 of 22 that have no magnetic order. Its competing phases and elements may have used any of our builds. Put on one zero, their energies agreed within 0.13 meV per atom in nine of ten, but about one magnetic run in fifty ended in another state."}, "notes": ["The moments are spins alone, and a site's is that within a sphere whose radius is about 0.4 of its atom's shortest bond.", "A label such as Pd1 counts that element's sites, in the structure's order.", "The values with spin–orbit coupling rest on a further run, with no atom moved and the spins started along c. All the others leave it out.", "Plain r²SCAN's moments in the antiferromagnetic metals that we tested were about right where the measured ones are large, but 1 to 2 μB too high where those are about 2 μB or less. Plain r²SCAN also gives moments, small or large, to many metals that have no magnetic order."], "caution": "Some of these results are doubtful; see the notes after them.", "structure": {"cell": {"a": 4.619, "c": 11.14}, "sites": [["Sr", "2g", 0, 0.5, 0.2496], ["Mn", "1a", 0, 0, 0], ["Pd", "1b", 0.5, 0.5, 0], ["Pd", "2g", 0, 0.5, 0.6265], ["Sb", "1c", 0.5, 0.5, 0.5], ["Sb", "1d", 0, 0, 0.5], ["Sb", "2g", 0, 0.5, 0.8669]], "relaxed_in": "r²SCAN", "starting_structure": "a calculated one from the Alexandria database"}, "values": {"magnetic_order": "antiferromagnetic", "kind_of_order_is_decided_in_this_method": false, "net_moment_μB_per_formula_unit": 0.0, "site_moments_μB": {"Mn": [4.09, -4.09], "Pd1": [0.04, -0.04], "Sb3": [0.07, -0.07]}, "with_spin_orbit": {"sizes_of_spin_moments_μB": {"Mn": 4.09}}, "without_it_on_the_same_k_points": {"sizes_of_spin_moments_μB": {"Mn": 4.09}}, "list_of_orders": [{"order": "parallel spins", "energy_meV_per_magnetic_atom": 0}, {"order": "the ground state's order (spins opposed in none of the Mn–Mn pairs at 4.60 Å and all at 11.21 Å)", "energy_meV_per_magnetic_atom": 0.7}, {"order": "spins opposed in 1/4 of the Mn–Mn pairs at 4.60 Å and none at 11.21 Å", "energy_meV_per_magnetic_atom": 19.9}, {"order": "spins opposed in half of the Mn–Mn pairs at 4.60 Å and none at 11.21 Å", "energy_meV_per_magnetic_atom": 39}, {"order": "spins opposed in all of the Mn–Mn pairs at 4.60 Å and none at 11.21 Å", "energy_meV_per_magnetic_atom": 89}]}, "ground_state": {"method": "r²SCAN", "program": "dft", "energy_above_hull_meV_per_atom": 4}, "notes_on_the_results": {"notes": ["By their coarse meshes of k-points, the list's energies can be several meV off.", "The magnetic order is undecided, since the lowest states are too close to rank with confidence. One of them has a net moment of 4.0 μB per formula unit, and the values are for another. Spins are parallel out to 10.33 Å, and opposed in all of the Mn–Mn pairs at 11.14 Å and in all at 12.06 Å. The spins form alternating (001) layers, 11.1 Å apart.", "This is the lowest state found from seven collinear starts. The list's distances and energies, per Mn, are from rougher runs with fewer k-points, on the structure relaxed from parallel spins. With the two compared states relaxed and with the full k-points, this state lies 3.0 meV per Mn below parallel spins. The list leaves out further states, from +42 up."]}}